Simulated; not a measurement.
{"formula": "MgVP2O7", "space_group": "C2", "property": "band gap", "method": {"name": "HSE06, without phonons or spin–orbit coupling", "program": "dft", "known_error": "In our tests on seven magnetic oxides of Ti or V, HSE06's gap was 0.9 to 2.2 eV wider than the measured one."}, "notes": ["Whether the gap is direct is judged in the zone of the magnetic cell, which is twice as large as the crystal's primitive cell and folds its bands.", "Excitations within a partly filled d shell can absorb light far below this gap.", "The remaining notes are on the crystal's structure and ground state.", "r²SCAN+U can choose the wrong magnetic order, or give one to a crystal that really has none."], "caution": "The crystal's structure or ground state is in some doubt; see the notes after the results.", "values": {"band_gap_eV": 4.22, "gap_type": "indirect, but nearly direct", "least_direct_gap_eV": 4.24, "sizes_of_the_largest_moments_within_atomic_spheres_μB": {"V": 2.27}}, "structure": {"cell": {"a": 6.501, "b": 8.413, "c": 4.5, "beta": 102.06}, "sites": [["Mg", "2a", 0, 0, 0], ["V", "2a", 0, 0.3747, 0], ["P", "4c", 0.2202, 0.6866, 0.4085], ["O", "2b", 0, 0.6782, 0.5], ["O", "4c", 0.1249, 0.1854, 0.2869], ["O", "4c", 0.223, 0.8391, 0.2255], ["O", "4c", 0.2371, 0.5378, 0.2231]], "relaxed_in": "r²SCAN+U (U = 1 eV on V)", "starting_structure": "a calculated one from the Open Quantum Materials Database"}, "ground_state": {"method": "r²SCAN+U", "program": "dft", "energy_above_hull_meV_per_atom": 19, "band_gap_eV": 3.26, "magnetic_order": "antiferromagnetic"}, "notes_on_the_results": {"notes": ["The remaining notes are on the crystal's structure and ground state.", "Another structure of this formula, one from the Materials Project in space group P2_1/c, lies 10 meV per atom below the crystal."]}, "run_times": {"this_property": ["HSE06 single point with band energies (22 atoms, 3×3×3 k-mesh, bands at 6 k-points, spin-polarised): 54 s on 16 vCPUs (AMD EPYC)."]}}